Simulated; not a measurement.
{"formula": "LuCoIr2B2", "space_group": "Cmmm", "property": "relaxed structure and formation energy", "method": {"name": "r²SCAN", "program": "dft", "known_error": "On alloys and other crystals with few anions or none in our tests, it missed measured formation enthalpies by 0.05 eV per atom and volumes by 1.5% on average. Its competing phases and elements may have used any of our builds. Put on one zero, their energies agreed within 0.13 meV per atom in nine of ten, but about one magnetic run in fifty ended in another state."}, "notes": ["A learned potential took the relaxation's first steps, and DFT finished it. No distortion of lower symmetry was looked for, except any that an order of spins or orbitals brings, so the crystal may be unstable against one.", "The values with spin–orbit coupling rest on a further run, with no atom moved. All the others leave it out.", "The hull is built from a list of measured and predicted phases of these elements, in the same method. Most of those were relaxed by a learned potential and then loosely by DFT, which in a few left the potential's cell as it was.", "In our tests the cohesive energies of 22 transition metals missed by 0.4 eV per atom on average, and a compound carries its elements' errors in proportion.", "The states at the Fermi level are averaged over about 0.1 eV.", "Our list of phases has no other structure of this formula, so none was compared.", "r²SCAN puts the magnetic metals Cr, Fe and Co too low in energy beside many of their compounds, so one that has been made can seem unstable, most of all where that element is among its competing phases. In our tests, the formation energies of CoSb, Co₂P, Zr₂Co, HfCo₂, FeGe, FeSi and Cr₃Si lay about 0.1 to 0.2 eV per atom above measured ones, but those of Pt's alloys with Cr or Fe (CrPt₃, FePt, FePt₃ and Fe₃Pt) lay about as far below."], "values": {"formation_energy_eV_per_atom": -0.67, "energy_above_hull_meV_per_atom": 0, "cohesive_energy_eV_per_atom": 6.62, "band_gap_eV": 0.0, "states_at_fermi_level_per_eV_per_atom": 0.27, "unenhanced_sommerfeld_coefficient_mJ_per_K2_per_mol_of_atoms": 0.63, "density_g_per_cm3": 14.55, "volume_Å3_per_atom": 12.18, "magnetic_order": "none", "formation_energy_with_spin_orbit_eV_per_atom": -0.663, "band_gap_with_spin_orbit_eV": 0.0, "states_at_fermi_level_with_spin_orbit_per_eV_per_atom": 0.26, "dimensions_of_bonding": 3, "is_polar": false, "nearest_neighbours_Å": {"Co–B": 2.02, "Ir–B": 2.22, "Lu–Ir": 3.02}, "neighbours": {"Lu": "8 Ir at 3.02 Å, 6 B (4 at 3.02 and 2 at 3.12 Å), 2 Lu at 3.03 Å and 4 Co at 3.10 Å", "Co": "4 B at 2.02 Å, 4 Ir at 2.61 Å, 2 Co at 3.03 Å and 4 Lu at 3.10 Å", "Ir": "4 B at 2.22 Å, 2 Co at 2.61 Å, 4 Ir (2 at 2.70 and 2 at 3.03 Å) and 4 Lu at 3.02 Å", "B": "2 Co at 2.02 Å, 4 Ir at 2.22 Å and 3 Lu (2 at 3.02 and 1 at 3.12 Å)"}, "lowest_mixture_of_other_formulas": [{"formula": "Lu2Co3Ir3B4", "space_group": "P2/m", "share_of_atoms": 0.571, "formation_energy_eV_per_atom": -0.616, "structure_is_by_analogy": true}, {"formula": "Lu3Ir8B6", "space_group": "Fmmm", "share_of_atoms": 0.405, "formation_energy_eV_per_atom": -0.782, "structure_is_from": "our own calculations"}, {"formula": "Co", "share_of_atoms": 0.024}], "energy_above_that_mixture_meV_per_atom": -2}, "structure": {"cell": {"a": 5.409, "b": 8.917, "c": 3.029}, "sites": [["Lu", "2a", 0, 0, 0], ["Co", "2c", 0.5, 0, 0.5], ["Ir", "4f", 0.25, 0.25, 0.5], ["B", "4i", 0, 0.3494, 0]], "relaxed_in": "r²SCAN", "before_relaxation": {"source": "a calculated one, made by putting other elements into a structure from the Materials Project or the Crystallography Open Database and relaxing it with the learned potential PET-OMat", "space_group": "Cmmm", "cell": {"a": 5.411, "b": 8.898, "c": 3.087}, "sites": [["Lu", "2a", 0, 0, 0], ["Co", "2c", 0.5, 0, 0.5], ["Ir", "4f", 0.25, 0.25, 0.5], ["B", "4i", 0, 0.3482, 0]]}}, "notes_on_the_results": {"notes": ["The formation energy is relative to hcp Lu (ferromagnetic in r²SCAN, unlike the real metal; the moments lower that metal by about 25 meV per Lu atom), ferromagnetic fcc Co (lower in r²SCAN than its usual form), fcc Ir and α-rhombohedral B.", "The relaxed crystal is itself among the listed phases, one built by analogy with a form of CeRhIr₂B₂.", "No lower state came from starting with parallel or opposed spins. The first, coarse run had moments, which died in the relaxation.", "Its electrons could fill whole bands, but these overlap the next by at least 1.26 eV."]}, "run_times": {"relaxation_and_ground_state": ["r²SCAN single point, 11 runs: from 11 s (6 atoms, 480 k-points, light settings) to 50 s (12 atoms, 210 k-points, spin-polarised, light settings) on 4 vCPUs (Intel Xeon), summing to 4.1 min.", "r²SCAN single point (12 atoms, 240 k-points, spin-polarised, light settings): 19 s on 16 vCPUs (Intel Xeon).", "r²SCAN relaxation, 3 runs (6 atoms): from 14 s to 20 s (both of those: 480 k-points, spin-polarised, 7 steps) on 16 vCPUs (Intel Xeon), summing to 52 s.", "r²SCAN single point with band energies (6 atoms, 540 k-points, bands at 443 k-points): 29 s on 4 vCPUs (Intel Xeon).", "r²SCAN single point with density of states (6 atoms, 360 k-points, 2,880-point k-mesh for the density of states): 20 s on 4 vCPUs (Intel Xeon).", "r²SCAN+SOC single point with density of states (6 atoms, 360 k-points, 2,880-point k-mesh for the density of states): 26 s on 16 vCPUs (Intel Xeon).", "Together these used 46 vCPU-minutes."]}}